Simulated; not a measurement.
{"formula": "Hg3HfTe2F6", "space_group": "P-3m1", "property": "electric field gradients and quadrupole couplings", "method": {"name": "r²SCAN+rVV10", "program": "dft", "known_error": "These runs use's own PAW data, which differ from the ground state's."}, "notes": ["The gradients are for atoms at rest. Vzz is the tensor's principal value of largest size. A coupling is the size of eQVzz/h, for the isotope's tabulated quadrupole moment Q (Stone, IAEA, INDC(NDS)-0833, 2021).", "Spin–orbit coupling is left out, which can move the gradients at and beside Hg, Hf and Te. In our tests it moved some heavy elements' by next to nothing, and Bi's in Bi₂Se₃ by over half.", "We haven't compared a gradient at Hg with measurement, so the known error doesn't cover it.", "The remaining notes are on the crystal's structure and ground state.", "The gap of a halide in r²SCAN+rVV10 is typically 25 to 35% too narrow, by our tests."], "caution": "The crystal's structure or ground state is in some doubt; see the notes after the results.", "structure": {"cell": {"a": 7.949, "c": 4.666}, "sites": [["Hg", "3e", 0.5, 0, 0], ["Hf", "1b", 0, 0, 0.5], ["Te", "2d", "1/3", "2/3", 0.2883], ["F", "6i", 0.121, 0.879, 0.2619]], "relaxed_in": "r²SCAN+rVV10", "starting_structure": "a calculated one, made by putting other elements into a structure from the Materials Project or the Crystallography Open Database and relaxing it with the learned potential PET-OMat"}, "values": {"sites": {"Hg": {"Vzz_1e21_V_per_m2": -63.7, "asymmetry": 0.25, "Vzz_axis": "towards a neighbouring Te", "isotope": "201Hg", "quadrupole_coupling_size_MHz": 597, "highest_NQR_line_MHz": 301}, "Hf": {"Vzz_1e21_V_per_m2": 8.64, "asymmetry": 0.0, "isotope": "177Hf", "quadrupole_coupling_size_MHz": 704, "highest_NQR_line_MHz": 151}, "Te": {"Vzz_1e21_V_per_m2": -19.5, "asymmetry": 0.0}, "F": {"Vzz_1e21_V_per_m2": 2.76, "asymmetry": 0.46}}}, "ground_state": {"method": "r²SCAN+rVV10", "program": "dft", "energy_above_hull_meV_per_atom": 30, "magnetic_order": "none"}, "notes_on_the_results": {"notes": ["The remaining notes are on the crystal's structure and ground state.", "The crystal's relaxation moved far from the starting structure."]}, "run_times": {"this_property": ["r²SCAN+rVV10 single point with electric field gradients (12 atoms, 180 k-points): 31 s on 4 vCPUs (Intel Xeon)."]}}